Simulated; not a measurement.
{"formula": "Ba3Ru2IrO9", "space_group": "R-3m", "property": "plasma frequency and Fermi velocity", "method": {"name": "r²SCAN", "program": "The DFT code and BoltzTraP2 26.3.1", "known_error": "In our tests on 28 metals, its plasma frequencies missed the measured ones by 13% in the median and were mostly too high, most of all in the magnets Fe and FeSn, at 1.7 and 2.6 times the measured."}, "notes": ["BoltzTraP2 interpolated the bands from 169 irreducible k-points. The sums over the Fermi surface are at 300 K, without spin–orbit coupling. The plasma frequency is Drude's, unscreened. All electrons are taken to have one mean free path λ, which isn't calculated. Correlations that make electrons heavier are left out.", "These are the figures of the magnetic order that is given, and can change much with that order.", "The remaining notes are on the crystal's structure and ground state.", "Without a U, r²SCAN can turn an insulating oxide or halide with moments into a metal.", "The magnetic orders were compared without spin–orbit coupling, which is strong on Ru, and can change which is lowest.", "r²SCAN can give a metal moments that are too large, or that the real one lacks, and can choose the wrong order."], "caution": "Some of these results are doubtful; see the notes after them.", "values": {"plasma_frequency_eV": 0.91, "rms_fermi_velocity_1e5_m_per_s": 1.5, "resistivity_times_mean_free_path_1e-16_ohm_m2": 96.3, "lowest_plasma_frequency_eV": 0.13, "highest_plasma_frequency_eV": 1.11, "resistivity_times_mean_free_path_along_best_axis_1e-16_ohm_m2": 64.7, "resistivity_times_mean_free_path_along_worst_axis_1e-16_ohm_m2": null}, "structure": {"cell": {"a": 5.766, "c": 21.775}, "sites": [["Ba", "3a", 0, 0, 0], ["Ba", "6c", 0, 0, 0.2185], ["Ru", "6c", 0, 0, 0.383], ["Ir", "3b", 0, 0, 0.5], ["O", "9e", 0.5, 0, 0], ["O", "18h", 0.1564, 0.8436, 0.5593]], "relaxed_in": "r²SCAN", "starting_structure": "a calculated one, made by putting other elements into a structure from the Materials Project or the Crystallography Open Database and relaxing it with the learned potential PET-OMat"}, "ground_state": {"method": "r²SCAN", "program": "dft", "energy_above_hull_meV_per_atom": 0, "magnetic_order": "antiferromagnetic"}, "notes_on_the_results": {"notes": ["The plasma frequency is 1.11 eV in the ab plane and 0.13 along c, with a root mean square of 0.91. On their own k-mesh, these sums have 0.20 states per eV and atom at the Fermi level.", "The resistivity times λ is 64.7 × 10⁻¹⁶ Ω m² in the ab plane and 3800 along c, with a harmonic mean of 96.3. A product of over 999 isn't given as a value, since it is only rough, and the k-mesh's noise can make it far too low.", "A plasma frequency under 0.2 eV may be mostly the k-mesh's noise.", "The remaining notes are on the crystal's structure and ground state.", "The Ru ions lie on a symmetry axis and, by a rough count from the net moment, may have their d level partly filled, and no run started from a Jahn–Teller distortion that alternates from ion to ion. So r²SCAN could have missed a gap that needs such a distortion, or an order of the orbitals or charges."]}, "run_times": {"this_property": ["r²SCAN single point with band energies, 5 runs (30 atoms, 392 k-points, spin-polarised): from 54 s (bands at 72 k-points) to 3.9 min (bands at 320 k-points) on 16 vCPUs (AMD EPYC), summing to 9.7 min.", "BoltzTraP2, band interpolation and Boltzmann transport, 3 runs (30 atoms, 14 bands): from 5 s (72 irreducible k-points) to 6 s (32 irreducible k-points) on 4 vCPUs (AMD EPYC), summing to 16 s.", "Together these used 2.6 vCPU-hours."]}}